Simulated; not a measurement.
{"formula": "Y4Al2O9", "space_group": "P2_1/c", "property": "point defect", "of": {"defect": "F on O's site", "site": ["O", "4e", 0.1891, 0.0033, 0.6064]}, "method": {"name": "r²SCAN supercell at one k-point, searched from several starting structures in PBEsol, corrected for its size, and set against HSE06's band edges", "program": "VASP 6.6.1, with our DFT code for the band edges and the permittivity, and pydefect 0.10.1 for the correction", "known_error": "Twenty donors' levels were 0.15 eV from measured ones on average, but the seven deeper than 0.1 eV were 0.4 off and the worst 1.4; formation energies were 0.5 eV off for Schottky and Frenkel pairs, nearly all in halides, and a like calculation of neutral oxygen vacancies was 0.8 eV off."}, "notes": ["The remaining notes are on the crystal's structure and ground state.", "The gap in r²SCAN is typically 20 to 30% too narrow, by our tests."], "caution": "Some of these results are doubtful; see the notes after them.", "structure": {"cell": {"a": 7.347, "b": 10.415, "c": 11.135, "beta": 108.35}, "sites": [["Y", "4e", 0.0852, 0.117, 0.4117], ["Y", "4e", 0.2321, 0.6118, 0.7131], ["Y", "4e", 0.2764, 0.0941, 0.8051], ["Y", "4e", 0.4092, 0.6326, 0.0587], ["Al", "4e", 0.0883, 0.6801, 0.3842], ["Al", "4e", 0.4551, 0.1748, 0.1243], ["O", "4e", 0.0258, 0.5244, 0.3293], ["O", "4e", 0.0332, 0.2286, 0.7477], ["O", "4e", 0.1134, 0.7366, 0.5366], ["O", "4e", 0.1891, 0.0033, 0.6064], ["O", "4e", 0.3185, 0.7228, 0.3824], ["O", "4e", 0.3218, 0.2366, 0.9779], ["O", "4e", 0.3334, 0.0002, 0.3911], ["O", "4e", 0.4329, 0.0104, 0.1414], ["O", "4e", 0.4759, 0.2418, 0.7659]], "relaxed_in": "r²SCAN", "starting_structure": "a calculated one from the Materials Project"}, "values": {"host_band_gap_eV": 6.13, "stable_charges": [1, 0], "further_charges_may_be_stable": true, "transition_levels": [{"charges": "+1/0", "above_valence_band_eV": null, "below_conduction_band_eV": null}], "formation_energy_with_fermi_level_at_valence_band_top_eV": {"+1": -4.31, "0": null, "-1": 7.66}, "formation_energy_with_fermi_level_in_mid_gap_eV": -1.25, "growth_for_these_energies": {"favours_the_defect": "most", "chemical_potentials_from_elements_at_0_K_eV": {"F": -5.72, "O": -5.55}, "in_equilibrium_with": ["the phases into which the crystal would decompose, in its place", "solid YAlO₃ from the Materials Project", "solid YAl₂ from the Materials Project", "solid YOF from the Materials Project"]}, "unpaired_electrons": {"+1": 0, "0": 1}}, "ground_state": {"method": "r²SCAN", "program": "our DFT code", "energy_above_hull_meV_per_atom": 22, "magnetic_order": "none"}, "notes_on_the_results": {"notes": ["Charges from +1 to −1 were calculated, in a supercell of 120 atoms whose images lie 11.2 Å apart. There, at one mean-value k-point, away from Γ, VASP relaxed eleven defect structures with PBEsol, and then, with r²SCAN, the best at each charge that the defect held. A relaxation stops, often at its first step in the second functional, once it is predicted to gain under 4 meV more in the first or 8 meV in the second, and that gain is counted. One that runs out of steps may have up to 50 meV left. The size correction (after Kumagai and Oba) uses a static permittivity of 12.4 to 14.3 by axis. Of three sites it is on the one that is lowest at a charge of +1, by 0.76 and 0.88 eV in PBEsol. Its other charges were started only there, and on another site its levels may differ. Of the nine sites that O has, only three were calculated.", "Aligned by the mean electrostatic potential, HSE06's valence-band top lies 0.77 eV below r²SCAN's, and its conduction-band bottom 0.21 eV above r²SCAN's, whose gap is 5.14 eV with the supercell's settings. Unless it is said below, a deep level stays put while those edges move, so its depth changes by that edge's shift.", "It isn't known whether the defect can turn negative.", "At a charge of +1, it has 4 Y at 2.44 to 2.56 Å and 2 O at 2.85 to 2.89 Å, where O had 4 Y at 2.30 to 2.38 Å and 2 O at 2.90 Å. At a charge of 0 the defect has the localised electron. It is shared by two Y, which close from 4.97 to 4.83 Å and hold 32% and 14% of its orbital. Farther out, one O at 3.46 Å moves most, by 0.72 Å outwards.", "At a charge of −1 it or the atoms near it can rearrange, but the best such structure that was found misses being stable by 0.32 eV where it comes nearest: it has 3 Y at 2.23 to 2.38 Å and 1 O at 2.67 Å, where O had 4 Y at 2.30 to 2.38 Å (of which 1 Y is now 3.22 Å away), and lies 0.8 Å off the site.", "These energies put the crystal 22 meV per atom above its competing phases of other formulas, which is within the functional's error, so it is taken as level with them, which narrows the chemical potentials' range or fixes them.", "The following capture's numbers are only for information, and aren't settled, since the energy of one of its two charges isn't. At a charge of 0 the defect can capture a hole from the valence-band top, which frees 5.52 eV. The atoms then move, by 4.4 amu^½ Å in mass-weighted distance, and give 1.54 eV to phonons, so the emission peaks at 3.98 eV. Of that relaxation, 0.35 eV is the correction for the cell's size, mostly for the ions' polarisation beyond it. The motion and its forces are only those within the cell. By the forces that set off that motion, the phonons' mean energy is 52 meV, and so the Huang–Rhys factor is 30. That makes the band 0.66 eV wide at half its height in the cold, and 0.76 eV at 300 K. The two states' parabolas cross 2.6 eV up, which is the classical barrier to capture without light. Any error in HSE06's gap passes into these energies.", "At a charge of 0 the electron is loosely trapped. In our tests such ones came out up to 1.1 eV deeper than in HSE06, so that charge's energy and levels aren't settled.", "These numbers aren't settled, and are only for information. With the Fermi level at the valence-band top, the formation energy came out at 1.21 eV at a charge of 0. A localised carrier's energy is from an orbital of the distorted cell without it, and moves with its band edge from r²SCAN to HSE06. Counted from the valence-band top, the runs put the level (+1/0) at 5.52 eV.", "F₂ and O₂ are taken as no richer than at 1000 K and 1 bar, and all else is at 0 K. With the Fermi level less than 4.31 eV above the valence-band top its energy is below zero, so it would form until it had pushed the Fermi level back.", "Only the nearest neighbours are listed, so longer bonds may be left out. HSE06 often makes so wide a gap too narrow, by a few tenths of an eV or, in the widest, by over 2 eV, so levels may lie further from one edge or both than is given, and one just inside the true gap may be missed. The edges' error also passes into the formation energies of charged states, and of those with a shallow or localised carrier.", "Another form of this crystal is 2 meV per atom lower, so this one may be unstable to a distortion that this supercell can't hold."]}, "run_times": {"this_property": ["Our DFT code, r²SCAN single point (60 atoms, 12 k-points): 17 s on 16 vCPUs (AMD EPYC).", "Our DFT code, HSE06 single point with band energies (60 atoms, 6 k-points, bands at 1 k-point): 2.3 min on 32 vCPUs (AMD EPYC).", "Our DFT code, r²SCAN single point with band energies (60 atoms, 36 k-points, bands at 4 k-points): 21 s on 16 vCPUs (AMD EPYC).", "Our DFT code, r²SCAN DFPT Γ-point phonons, permittivity and Born charges with their ground state (60 atoms, 12 k-points, further k-points of its own for the field's response): 6.9 min on 16 vCPUs (AMD EPYC).", "pydefect, finite-size charge corrections, 17 runs: 2 to 5 s each on 4 vCPUs, summing to 52 s.", "Its runs, timed or not, include those on the perfect crystal, and any on an element, but not those behind its hull of competing phases."]}}